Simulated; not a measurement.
{"formula": "EuMg(CO3)2", "space_group": "R-3", "property": "magnetic ground state among collinear orders", "method": {"name": "r²SCAN", "program": "dft", "known_error": "On compounds whose moments are Eu's in our tests, it told rightly whether a magnet has a net moment or is an antiferromagnet in 40 of 65, gave a net moment to 25 of the 51 antiferromagnets, and gave moments to all 6 that have no magnetic order. Its competing phases and elements may have used any of our builds. Put on one zero, their energies agreed within 0.13 meV per atom in nine of ten, but about one magnetic run in fifty ended in another state."}, "notes": ["The moments are spins alone, and a site's is that within a sphere whose radius is about 0.4 of its atom's shortest bond.", "r²SCAN can make the volume of a compound of divalent Eu 5% too small.", "r²SCAN puts europium's filled 4f states too high, so the real gap may be much wider than r²SCAN's."], "caution": "Some of these results are doubtful; see the notes after them.", "values": {"magnetic_order": "ferromagnetic", "kind_of_order_is_decided_in_this_method": false, "net_moment_μB_per_formula_unit": 7.0, "magnetisation_T": 0.71, "site_moments_μB": {"Eu": 6.79}, "list_of_orders": [{"order": "parallel spins", "energy_meV_per_magnetic_atom": 0}, {"order": "spins opposed in none of the Eu–Eu pairs at 4.91 Å and all at 6.17 Å", "energy_meV_per_magnetic_atom": 0.2}, {"order": "spins opposed in 2/3 of the Eu–Eu pairs at 4.91 Å and 1/3 at 6.17 Å", "energy_meV_per_magnetic_atom": 0.3}, {"order": "spins opposed in 2/3 of the Eu–Eu pairs at 4.91 Å and 2/3 at 6.17 Å", "energy_meV_per_magnetic_atom": 0.3}]}, "structure": {"cell": {"a": 4.91, "c": 16.433}, "sites": [["Eu", "3a", 0, 0, 0], ["Mg", "3b", 0, 0, 0.5], ["C", "6c", 0, 0, 0.2398], ["O", "18f", 0.0467, 0.4401, 0.9081]], "relaxed_in": "r²SCAN", "starting_structure": "a calculated one from the Open Quantum Materials Database"}, "ground_state": {"method": "r²SCAN", "program": "dft", "energy_above_hull_meV_per_atom": 13}, "notes_on_the_results": {"notes": ["By their coarse meshes of k-points, the list's energies can be several meV off.", "The lowest orders that were compared lie within 1 meV per magnetic atom of each other, so in this method the crystal would order only below about 10 K, if at all, unless other pairs of spins couple more strongly.", "The magnetic order is undecided, since the lowest states are too close to rank with confidence. One of them has opposed spins and no net moment, and the values are for another.", "This is the lowest state found from four collinear starts. The list's distances and energies, per Eu, are from rougher runs with fewer k-points, on the structure relaxed from parallel spins. With the full k-points, and relaxed only where that promised a gain, the best other state lies 0.2 meV per Eu higher. The gap depends on the order: in r²SCAN and on the same k-points, another state, with opposed spins and no net moment, has a gap that is 0.11 eV wider."]}}